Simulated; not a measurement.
{"formula": "YScMgGa", "space_group": "F-43m", "property": "plasma frequency and Fermi velocity", "method": {"name": "r²SCAN", "program": "The DFT code and BoltzTraP2 26.3.1", "known_error": "In our tests on 28 metals, its plasma frequencies missed the measured ones by 13% in the median and were mostly too high, most of all in the magnets Fe and FeSn, at 1.7 and 2.6 times the measured."}, "notes": ["BoltzTraP2 interpolated the bands from 195 irreducible k-points. The sums over the Fermi surface are at 300 K, without spin–orbit coupling. The plasma frequency is Drude's, unscreened. All electrons are taken to have one mean free path λ, which isn't calculated. Correlations that make electrons heavier are left out."], "structure": {"cell": {"a": 7.09}, "sites": [["Y", "4a", 0, 0, 0], ["Sc", "4b", 0.5, 0.5, 0.5], ["Mg", "4c", 0.25, 0.25, 0.25], ["Ga", "4d", 0.75, 0.75, 0.75]], "relaxed_in": "r²SCAN", "starting_structure": "a calculated one from the Alexandria database"}, "values": {"plasma_frequency_eV": 2.95, "rms_fermi_velocity_1e5_m_per_s": 3.44, "resistivity_times_mean_free_path_1e-16_ohm_m2": 20.2}, "ground_state": {"method": "r²SCAN", "program": "dft", "energy_above_hull_meV_per_atom": 88, "magnetic_order": "none"}, "notes_on_the_results": {"notes": ["On their own k-mesh, these sums have 0.62 states per eV and atom at the Fermi level."]}, "run_times": {"this_property": ["r²SCAN single point with band energies, 5 runs (4 atoms, 8×8×8 k-mesh): from 4 s (bands at 84 k-points) to 36 s (bands at 320 k-points) on 4 vCPUs, summing to 73 s.", "BoltzTraP2, band interpolation and Boltzmann transport, 3 runs (4 atoms, 3 bands): from 3 s (35 irreducible k-points) to 3 s (195 irreducible k-points) on 4 vCPUs (AMD EPYC), summing to 9 s.", "Together these used 5.5 vCPU-minutes."]}}